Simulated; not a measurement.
{"formula": "Li2MgGeO4", "space_group": "Pmn2_1", "property": "Bader charges", "method": {"name": "r²SCAN, with Bader's analysis of the density", "program": "our DFT code", "known_error": "In our tests on over 100 crystals, our DFT code's and VASP's mean charges of an element differed by 0.01 e in the median, and by about 0.3 e at most, in perchlorates, where our DFT code's match a calculation with all the electrons."}, "notes": ["A Bader charge is not an oxidation state: in a salt it's usually smaller, and in an alloy it also counts how the atoms share the space.", "Our own script averages the atoms' charges, and gives any maximum of the density on a bond between two like atoms of a non-metal or metalloid to those atoms.", "The remaining notes are on the crystal's structure and ground state.", "The gap in r²SCAN is typically 20 to 30% too narrow, by our tests."], "structure": {"cell": {"a": 6.305, "b": 5.464, "c": 4.982}, "sites": [["Li", "4b", 0.2491, 0.1672, 0], ["Mg", "2a", 0, 0.332, 0.4996], ["Ge", "2a", 0, 0.6736, 0.0073], ["O", "2a", 0, 0.3666, 0.8953], ["O", "2a", 0, 0.6695, 0.3609], ["O", "4b", 0.2307, 0.8238, 0.8951]], "relaxed_in": "r²SCAN", "starting_structure": "a calculated one from the Materials Project"}, "values": {"mean_charges_e": {"Li": 0.89, "Mg": 1.74, "Ge": 2.42, "O": -1.49}, "mean_basin_volumes_Å3": {"Li": 3.0, "Mg": 5.1, "Ge": 7.8, "O": 16.7}}, "ground_state": {"method": "r²SCAN", "program": "our DFT code", "energy_above_hull_meV_per_atom": 0, "magnetic_order": "none"}, "run_times": {"this_property": ["Our DFT code, r²SCAN single point with Bader charges (16 atoms, 240 k-points): 43 s on 4 vCPUs (Intel Xeon)."]}}